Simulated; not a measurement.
{"material": "amorphous SiO₂/largely crystalline HfO₂ with an oxide layer of 75% Tl and 25% Al", "family": "dipole layers between amorphous silica and largely crystalline hafnia", "design": {"dopant": "Al", "codopant": "Tl", "share": 75}, "added_cations_1e14_per_cm2": {"Al": 1.81, "Tl": 5.44}, "method": "Learned potentials made this structure. NEP89 quenched the two films, and PET-MAD relaxed them, and then, with every mass set to 25 u, melted the middle of the stack at 5000 K, held it at 3200 K for 4.5 ps, cooled it to 1400 K in 9 ps and then to 100 K, and relaxed it. r²SCAN at 500 eV (PAW, Γ point, dipole correction) then relaxed it for up to 12 steps, towards 0.12 eV/Å. Atoms tagged 0 stayed where the potentials put them, and those tagged 2 moved as one body. The undoped stacks' and crystalline oxides' values were calculated beforehand in the DFT code, with the same PAW files. A threshold shift is the vacuum step of a blank, which is the same stack with a layer of HfO₂, less this stack's.", "check_against_measurements": "This method missed its check: for six elements, differences between mean shifts were 0.32 V off, where 0.25 was allowed and predicting no change gives 0.44. That supports a large change's direction, and not its size. The other quantities are unchecked. Measured with Al alone, in other stacks: +40 mV for each 10¹⁴/cm² (Suarez-Segovia et al., IEEE Electron Device Letters), and +0.12 V for 0.56 nm of its oxide (Zheng et al., IEEE Transactions on Electron Devices, 2022). No measured shift was compared for Tl.", "limits": "There is no silicon channel, gate metal or fixed charge, and the layer was put at the interface by hand. The potentials have no explicit long-range electrostatics. PET-MAD's energies favour large dipoles more than r²SCAN's do, so it probably exaggerates differences between layers. The slab's free faces can set its gap. The melt's height is fixed by an assumed volume for each oxide, which the added thickness mostly repeats.", "note": "This is one small glass. Its step scatters from glass to glass by 0.6 to 1.2 V, depending on the layer, so only the mean of many is a prediction. A state's shares are as the DFT code divides it among the atoms, and another division would give other shares.", "zero_of_the_shifts": "The blank only adds HfO₂ to HfO₂, which should shift nothing, yet its vacuum step lies 0.26 ± 0.05 V from that of the stack with no layer, for an unknown cause. So the zero of these shifts is unsure by about that much, and those from the blank were mostly more negative than the measured ones.", "threshold_shift_of_all_cells_V": {"mean": -1.077, "standard_error": 0.091, "cells": 123, "mean_from_the_stack_with_no_layer": -0.815}, "r2SCAN": {"vacuum_step_hafnia_less_silica_eV": -1.363, "slab_gap_eV": 3.344, "highest_filled_state_shares": {"O": 0.56, "Si": 0.03, "Hf": 0.01, "Tl": 0.4, "Al": 0.0}, "lowest_empty_state_shares": {"O": 0.43, "Si": 0.01, "Hf": 0.44, "Tl": 0.13, "Al": 0.0}, "threshold_shift_V": -0.34, "largest_force_left_eV_per_angstrom": 0.066, "dopants": {"Al": {"effective_coordination_number": 3.93, "oxygen_bond_angstrom": 1.748, "share_of_its_oxygens_on_Si": 0.29, "share_of_its_oxygens_on_Hf": 0.57}, "Tl": {"effective_coordination_number": 2.66, "oxygen_bond_angstrom": 2.579, "share_of_its_oxygens_on_Si": 0.69, "share_of_its_oxygens_on_Hf": 0.31}}, "Si_O_Si_bridges": 44, "oxygens_on_one_Si": 8, "O_O_bonds": 0}, "structure_from_the_learned_potentials": {"cell_angstrom": [10.5, 10.5, 29.0], "elements": "O O O O O Si Si Si Si O Si Si O O O O O O O O Si Si O O Si Si O O O O Si O O Si Si O O Si O O Si Si Si Si O Si O O O O O O Si Si O O O Si O O O O O Si O O O O O Si O O Hf O Hf Hf Hf Hf O O O O O O O O O O O Hf O O O O O O O O O O O O O O Hf Hf Hf O O O O O Hf Hf Hf O O O O O Hf Hf Hf Hf Hf Hf O Hf O Hf Hf O O O O O Hf Hf O O Hf O O O O Tl O O Tl O Tl Tl Tl Tl Al O O Al", "tags": "01101001111001001110010101100011110000111111101110000111000000000011100122111121112121122122212112121221121221212121121212212222112211112122211211111111111111", "positions_angstrom": [[1.5, 6.109, 8.611], [10.309, 1.818, 11.793], [10.258, 9.66, 11.861], [9.453, 1.032, 5.284], [10.13, 7.091, 12.567], [4.208, 8.184, 6.289], [9.647, 2.476, 6.079], [10.419, 5.653, 13.365], [0.334, 8.155, 11.561], [3.62, 9.416, 10.423], [8.164, 4.531, 9.481], [3.072, 6.487, 8.478], [7.533, 4.379, 7.98], [9.864, 4.431, 12.423], [8.498, 3.562, 5.665], [2.8, 2.696, 7.603], [2.424, 1.658, 9.951], [1.372, 3.754, 10.893], [4.423, 7.822, 12.382], [9.347, 2.106, 7.642], [7.524, 4.675, 6.394], [10.326, 3.376, 11.283], [7.769, 8.031, 7.723], [4.208, 3.62, 10.679], [6.704, 9.218, 7.753], [0.004, 6.674, 8.917], [9.43, 5.69, 14.664], [3.265, 4.152, 5.519], [8.193, 6.123, 6.009], [9.105, 8.671, 5.483], [2.769, 2.853, 11.045], [6.413, 2.676, 11.99], [9.237, 0.46, 9.769], [6.505, 1.077, 12.113], [9.963, 10.041, 5.795], [0.976, 9.902, 5.276], [5.645, 8.907, 6.568], [2.952, 1.328, 8.468], [5.757, 0.443, 10.869], [2.91, 2.269, 12.527], [8.856, 5.27, 16.13], [3.426, 7.956, 11.159], [9.468, 0.505, 11.362], [5.654, 4.023, 11.411], [9.262, 5.748, 9.414], [2.338, 2.895, 6.046], [5.749, 0.525, 13.419], [3.547, 6.796, 10.011], [6.799, 4.67, 10.375], [3.351, 7.867, 7.642], [0.69, 3.065, 5.914], [9.98, 10.101, 7.418], [4.397, 5.188, 6.157], [4.904, 10.155, 9.797], [5.887, 9.056, 9.138], [5.484, 5.009, 12.657], [5.934, 4.643, 5.954], [2.359, 10.478, 5.891], [3.961, 5.355, 7.725], [3.424, 9.337, 5.469], [2.252, 0.192, 7.523], [2.692, 1.472, 5.296], [4.458, 0.77, 8.731], [8.807, 7.499, 6.616], [10.143, 7.243, 7.479], [4.354, 6.725, 5.542], [0.056, 7.858, 10.008], [9.139, 3.389, 10.136], [8.038, 0.528, 12.112], [9.003, 0.622, 8.199], [7.481, 0.161, 7.769], [1.921, 8.077, 11.81], [4.017, 5.022, 23.295], [5.167, 3.272, 23.72], [0.912, 3.319, 17.758], [5.776, 10.286, 17.97], [3.137, 4.766, 19.558], [0.31, 10.066, 18.359], [10.417, 3.281, 23.724], [1.872, 10.198, 20.019], [1.669, 8.434, 17.906], [1.51, 3.352, 20.014], [2.725, 3.279, 23.671], [1.441, 5.502, 13.774], [5.488, 5.023, 21.906], [5.09, 4.885, 18.331], [9.532, 2.592, 18.496], [5.487, 8.524, 21.904], [10.414, 10.28, 23.719], [8.085, 8.635, 19.622], [7.972, 10.279, 23.669], [8.014, 8.528, 21.712], [5.488, 1.526, 21.901], [3.091, 3.09, 18.044], [2.722, 10.276, 23.666], [0.156, 2.742, 16.03], [9.604, 0.114, 16.956], [2.766, 1.531, 21.712], [7.942, 1.078, 14.983], [2.765, 8.53, 21.707], [9.683, 8.087, 18.583], [5.164, 10.275, 23.716], [5.162, 6.773, 23.719], [10.06, 5.21, 17.27], [5.505, 6.874, 18.442], [1.353, 10.281, 22.194], [2.858, 8.39, 19.635], [8.015, 5.027, 21.714], [10.413, 6.777, 23.72], [1.929, 5.227, 17.954], [7.97, 6.781, 23.67], [6.887, 10.314, 19.941], [6.606, 3.275, 22.194], [8.234, 1.588, 19.623], [1.356, 3.281, 22.196], [4.526, 8.815, 18.665], [6.876, 7.029, 19.949], [8.017, 1.53, 21.713], [7.029, 1.589, 17.886], [7.974, 3.278, 23.671], [2.755, 1.666, 19.587], [4.015, 8.524, 23.292], [9.265, 8.528, 23.297], [5.434, 2.962, 18.669], [6.602, 6.775, 22.195], [9.268, 5.027, 23.298], [2.721, 6.78, 23.663], [4.02, 1.525, 23.295], [7.04, 8.636, 17.811], [8.839, 1.991, 16.438], [6.604, 10.276, 22.194], [0.237, 8.53, 21.907], [4.217, 3.19, 20.242], [6.872, 3.077, 20.026], [9.449, 10.383, 19.786], [4.513, 1.057, 18.827], [9.269, 1.53, 23.299], [0.604, 6.718, 18.221], [0.238, 1.534, 21.908], [2.766, 5.025, 21.71], [1.351, 6.779, 22.191], [5.343, 7.117, 16.48], [3.935, 6.651, 19.725], [0.236, 5.029, 21.905], [7.293, 8.814, 14.816], [6.737, 7.161, 12.16], [1.347, 1.286, 18.134], [5.448, 10.437, 16.099], [5.729, 3.791, 14.737], [1.395, 6.827, 20.036], [3.307, 7.18, 14.542], [2.394, 3.501, 14.597], [9.752, 9.321, 14.722], [3.182, 0.089, 13.444], [6.908, 7.8, 16.151], [8.059, 3.869, 16.113], [7.931, 6.485, 16.584], [6.622, 10.452, 14.812]]}, "structure_after_r2SCAN": {"cell_angstrom": [10.5, 10.5, 29.0], "elements": "O O O O O Si Si Si Si O Si Si O O O O O O O O Si Si O O Si Si O O O O Si O O Si Si O O Si O O Si Si Si Si O Si O O O O O O Si Si O O O Si O O O O O Si O O O O O Si O O Hf O Hf Hf Hf Hf O O O O O O O O O O O Hf O O O O O O O O O O O O O O Hf Hf Hf O O O O O Hf Hf Hf O O O O O Hf Hf Hf Hf Hf Hf O Hf O Hf Hf O O O O O Hf Hf O O Hf O O O O Tl O O Tl O Tl Tl Tl Tl Al O O Al", "tags": "01101001111001001110010101100011110000111111101110000111000000000011100122111121112121122122212112121221121221212121121212212222112211112122211211111111111111", "positions_angstrom": [[1.5, 6.109, 8.611], [10.24, 1.825, 11.821], [10.222, 9.66, 11.875], [9.453, 1.032, 5.284], [10.199, 7.088, 12.595], [4.208, 8.184, 6.289], [9.647, 2.476, 6.079], [10.592, 5.651, 13.345], [0.352, 8.173, 11.582], [3.536, 9.378, 10.277], [8.144, 4.569, 9.482], [3.072, 6.487, 8.478], [7.533, 4.379, 7.98], [9.884, 4.443, 12.472], [8.498, 3.562, 5.665], [2.8, 2.696, 7.603], [2.416, 1.648, 9.948], [1.316, 3.731, 10.86], [4.496, 7.886, 12.254], [9.347, 2.106, 7.642], [7.524, 4.675, 6.394], [10.282, 3.383, 11.308], [7.769, 8.031, 7.723], [4.149, 3.648, 10.673], [6.704, 9.218, 7.753], [0.01, 6.688, 8.923], [9.825, 5.688, 14.776], [3.265, 4.152, 5.519], [8.193, 6.123, 6.009], [9.105, 8.671, 5.483], [2.722, 2.853, 11.042], [6.415, 2.673, 11.765], [9.23, 0.466, 9.772], [6.462, 1.111, 12.127], [9.963, 10.041, 5.795], [0.976, 9.902, 5.276], [5.645, 8.907, 6.568], [2.952, 1.328, 8.468], [5.535, 0.315, 11.094], [2.849, 2.255, 12.516], [9.144, 5.699, 16.244], [3.408, 7.975, 11.101], [9.429, 0.499, 11.369], [5.618, 4.048, 11.348], [9.253, 5.774, 9.413], [2.338, 2.895, 6.046], [5.842, 0.838, 13.582], [3.535, 6.762, 10.015], [6.76, 4.773, 10.344], [3.351, 7.867, 7.642], [0.69, 3.065, 5.914], [9.98, 10.101, 7.418], [4.397, 5.188, 6.157], [4.866, 10.148, 9.812], [5.923, 9.105, 9.17], [5.481, 5.0, 12.63], [5.934, 4.643, 5.954], [2.359, 10.478, 5.891], [3.961, 5.355, 7.725], [3.424, 9.337, 5.469], [2.252, 0.192, 7.523], [2.692, 1.472, 5.296], [4.458, 0.77, 8.731], [8.807, 7.499, 6.616], [10.143, 7.243, 7.479], [4.354, 6.725, 5.542], [0.079, 7.858, 10.028], [9.086, 3.424, 10.173], [7.974, 0.51, 12.08], [9.003, 0.622, 8.199], [7.481, 0.161, 7.769], [1.945, 8.121, 11.827], [4.127, 5.501, 23.565], [5.277, 3.75, 23.99], [1.03, 3.799, 18.034], [5.877, 10.756, 18.21], [3.268, 5.251, 19.851], [0.401, 10.556, 18.568], [10.527, 3.76, 23.994], [1.966, 10.669, 20.284], [1.75, 8.903, 18.139], [1.625, 3.811, 20.289], [2.835, 3.758, 23.941], [1.656, 5.445, 13.517], [5.598, 5.502, 22.176], [5.167, 5.369, 18.688], [9.636, 3.061, 18.751], [5.596, 9.003, 22.174], [10.524, 10.759, 23.989], [8.195, 9.138, 19.905], [8.082, 10.757, 23.94], [8.124, 9.007, 21.982], [5.598, 2.005, 22.171], [3.218, 3.562, 18.313], [2.832, 10.755, 23.937], [0.279, 3.194, 16.308], [9.732, 0.582, 17.123], [2.876, 2.01, 21.982], [7.933, 1.711, 15.21], [2.874, 9.009, 21.977], [9.785, 8.548, 18.901], [5.274, 10.754, 23.987], [5.272, 7.252, 23.989], [10.239, 5.638, 17.49], [5.613, 7.365, 18.744], [1.462, 10.76, 22.464], [2.939, 8.865, 19.884], [8.125, 5.506, 21.984], [10.523, 7.256, 23.99], [2.041, 5.711, 18.289], [8.08, 7.26, 23.94], [6.976, 10.796, 20.209], [6.716, 3.754, 22.464], [8.323, 2.082, 19.885], [1.466, 3.76, 22.466], [4.608, 9.267, 18.851], [6.989, 7.509, 20.216], [8.127, 2.009, 21.983], [7.156, 2.052, 18.146], [8.084, 3.757, 23.941], [2.862, 2.127, 19.857], [4.125, 9.003, 23.562], [9.375, 9.006, 23.568], [5.514, 3.437, 18.947], [6.712, 7.253, 22.465], [9.378, 5.506, 23.568], [2.831, 7.258, 23.933], [4.13, 2.003, 23.565], [7.195, 9.116, 18.069], [8.946, 2.491, 16.688], [6.713, 10.755, 22.464], [0.346, 9.009, 22.178], [4.314, 3.638, 20.527], [6.964, 3.552, 20.301], [9.538, 10.881, 19.992], [4.622, 1.517, 19.09], [9.379, 2.009, 23.569], [0.688, 7.199, 18.472], [0.348, 2.012, 22.178], [2.876, 5.504, 21.98], [1.461, 7.258, 22.461], [5.747, 7.383, 16.782], [4.024, 7.156, 20.03], [0.346, 5.508, 22.176], [7.432, 9.373, 15.125], [6.806, 7.164, 12.025], [1.459, 1.757, 18.397], [5.545, 10.985, 16.35], [6.032, 3.837, 14.787], [1.474, 7.343, 20.3], [3.775, 6.68, 14.25], [2.528, 3.485, 14.609], [9.846, 9.555, 14.928], [3.316, 0.076, 13.471], [7.196, 8.249, 16.416], [8.165, 4.421, 16.414], [8.54, 7.177, 16.416], [6.714, 10.966, 15.052]]}, "run_times": ["melt and quench of 2 cells with the learned potential PET-MAD, 64 runs (158 atoms): 2,006 to 5,754 s each on 4 vCPUs (AMD EPYC, Intel Xeon).", "r²SCAN relaxation, 123 runs (158 atoms): 98 to 1,261 s each on 16 vCPUs (AMD EPYC, Intel Xeon).", "HSE06 single point, 4 runs (158 atoms): 378 to 661 s each on 16 vCPUs (AMD EPYC, Intel Xeon)."]}